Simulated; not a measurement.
{"formula": "La6RuGa3", "space_group": "P2_1/c", "property": "Bader charges", "method": {"name": "r²SCAN, with Bader's analysis of the density", "program": "our DFT code", "known_error": "In our tests on over 100 crystals, our DFT code's and VASP's mean charges of an element differed by 0.01 e in the median, and by about 0.3 e at most, in perchlorates, where our DFT code's match a calculation with all the electrons."}, "notes": ["Sites are numbered by element in the order of the structure's list, and are given only where an element's atoms differ by 0.05 e or more.", "A Bader charge is not an oxidation state: in a salt it's usually smaller, and in an alloy it also counts how the atoms share the space.", "Our own script averages the atoms' charges, and gives any maximum of the density on a bond between two like atoms of a non-metal or metalloid to those atoms.", "Electrons between the atoms, as in an electride, count as an atom's unless the density has a maximum there."], "values": {"mean_charges_e": {"La": 1.06, "Ru": -1.81, "Ga": -1.52}, "charges_of_unlike_sites_e": {"La1": 1.09, "La2": 1.08, "La3": 1.01}, "mean_basin_volumes_Å3": {"La": 26.1, "Ru": 28.1, "Ga": 34.1}}, "structure": {"cell": {"a": 5.539, "b": 9.056, "c": 12.635, "beta": 115.11}, "sites": [["La", "4e", 0.0312, 0.185, 0.5505], ["La", "4e", 0.2677, 0.5082, 0.7425], ["La", "4e", 0.395, 0.1521, 0.933], ["Ru", "2a", 0, 0, 0], ["Ga", "2d", 0.5, 0, 0.5], ["Ga", "4e", 0.2224, 0.6509, 0.2445]], "relaxed_in": "r²SCAN", "starting_structure": "a calculated one from the Alexandria database"}, "ground_state": {"method": "r²SCAN", "program": "our DFT code", "energy_above_hull_meV_per_atom": 101, "magnetic_order": "none"}, "run_times": {"this_property": ["Our DFT code, r²SCAN single point with Bader charges (20 atoms, 168 k-points): 70 s on 16 vCPUs (Intel Xeon)."]}}